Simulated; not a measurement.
{"formula": "NaHg2O2I", "space_group": "P6_222", "property": "phonon spectrum", "method": {"name": "harmonic phonons by finite displacements in r²SCAN", "program": "The DFT code for the forces and phonopy 4.13 for the interpolation, with our own scripts for the force constants and sums", "known_error": "In our tests of r²SCAN on insulators without moments, the highest optical frequency at Γ, without any longitudinal shift, was typically 1.3% from the measured one (91 crystals) and the entropy at 298 K 1.2% (62), with nine in ten within about 6 and 4%, but one soft polar mode was 30% too low."}, "notes": ["The force constants are from frozen waves at 4 distinct wavevectors, on a superlattice that is at least 13 Å across.", "The LO–TO splitting is from Born charges and ε∞ found by perturbation theory with r²SCAN.", "The optical frequencies at Γ are without the shift of the longitudinal modes.", "The sums over the modes are given whether or not the crystal survives to each temperature, and leave out anharmonicity and thermal expansion.", "An instability between the calculated wavevectors could be missed, as could a weak one to a uniform strain.", "The Debye temperature is that of a Debye spectrum with the same mean frequency, and can lie far from the usual one, which rests on the sound waves.", "The dispersion's lines are in the reciprocal axes of the conventional cell, and run from Γ up to the wave that doubles the primitive cell. A point with * is interpolated, which is least sure for the lowest branches, and can make a real mode imaginary. At ζ = 0 the longitudinal modes have their shift for that direction.", "The values leave out spin–orbit coupling.", "The remaining notes are on the crystal's structure and ground state.", "The gap in r²SCAN is typically 20 to 30% too narrow, by our tests.", "With spin–orbit coupling a gap in r²SCAN is usually too narrow, so it needn't be nearer the real one than the gap without."], "values": {"has_imaginary_modes": false, "highest_frequency_cm-1": 629, "optical_frequencies_at_gamma_cm-1": [19, 22, 22, 24, 43, 43, 62, 62, 62, 62, 62, 63, 69, 70, 70, 72, 72, 74, 85, 85, 88, 114, 119, 119, 129, 129, 131, 144, 153, 174, 174, 186, 186, 194, 194, 202, 264, 282, 282, 428, 428, 438, 509, 511, 511, 535, 544, 544, 593, 593, 594], "highest_longitudinal_frequency_at_gamma_cm-1": 629, "frequencies_at_zone_boundary_cm-1": {"A": [11, 12, 12, 14, 25, 25, 35, 37, 37, 59, 60, 60, 64, 64, 64, 69, 72, 72, 75, 78, 78, 84, 87, 87, 115, 115, 121, 127, 135, 135, 153, 153, 163, 163, 174, 183, 197, 197, 217, 272, 294, 294, 425, 434, 434, 510, 510, 512, 540, 540, 542, 592, 593, 593], "M": [25, 27, 37, 38, 43, 46, 47, 50, 53, 55, 57, 63, 63, 64, 67, 67, 68, 70, 74, 77, 80, 84, 90, 91, 96, 97, 109, 122, 123, 132, 146, 157, 172, 172, 174, 188, 218, 225, 231, 240, 251, 263, 412, 463, 464, 470, 476, 534, 535, 571, 582, 583, 592, 597], "L": [30, 36, 40, 40, 42, 42, 43, 46, 48, 55, 56, 60, 62, 64, 66, 72, 73, 73, 75, 78, 80, 84, 90, 91, 96, 96, 121, 123, 126, 132, 137, 154, 162, 166, 174, 211, 212, 224, 234, 244, 245, 263, 412, 463, 463, 470, 476, 534, 534, 574, 578, 583, 592, 592]}, "dispersion_cm-1": {"(ζ, 0, 0)": {"ζ = 0": [0, 0, 0, 19, 22, 23, 24, 43, 43, 62, 62, 62, 62, 63, 65, 69, 70, 71, 72, 72, 74, 85, 88, 94, 113, 119, 122, 129, 129, 131, 144, 153, 174, 180, 186, 191, 194, 194, 202, 264, 282, 282, 428, 428, 438, 509, 511, 519, 535, 544, 544, 593, 594, 629], "ζ = 1/4*": [13, 24, 31, 31, 37, 38, 45, 50, 51, 54, 59, 59, 61, 62, 64, 65, 69, 71, 71, 73, 74, 82, 86, 90, 112, 115, 119, 125, 127, 131, 145, 150, 173, 180, 182, 188, 202, 203, 215, 257, 270, 273, 420, 438, 444, 496, 498, 526, 537, 552, 558, 592, 593, 619], "ζ = 1/2": [25, 27, 37, 38, 43, 46, 47, 50, 53, 55, 57, 63, 63, 64, 67, 67, 68, 70, 74, 77, 80, 84, 90, 91, 96, 97, 109, 122, 123, 132, 146, 157, 172, 172, 174, 188, 218, 225, 231, 240, 251, 263, 412, 463, 464, 470, 476, 534, 535, 571, 582, 583, 592, 597]}, "(ζ, ζ, 0)": {"ζ = 0": [0, 0, 0, 19, 22, 23, 24, 43, 43, 62, 62, 62, 62, 63, 65, 69, 70, 71, 72, 72, 74, 85, 88, 94, 113, 119, 122, 129, 129, 131, 144, 153, 174, 180, 186, 191, 194, 194, 202, 264, 282, 282, 428, 428, 438, 509, 511, 519, 535, 544, 544, 593, 594, 629], "ζ = 1/3*": [30, 30, 33, 46, 46, 49, 54, 55, 56, 56, 58, 58, 59, 61, 61, 67, 67, 68, 68, 70, 70, 84, 85, 85, 110, 118, 118, 120, 122, 128, 128, 158, 171, 171, 180, 180, 224, 233, 233, 242, 242, 255, 435, 438, 438, 499, 499, 507, 568, 568, 572, 581, 588, 588], "ζ = 1/2": [25, 27, 37, 38, 43, 46, 47, 50, 53, 55, 57, 63, 63, 64, 67, 67, 68, 70, 74, 77, 80, 84, 90, 91, 96, 97, 109, 122, 123, 132, 146, 157, 172, 172, 174, 188, 218, 225, 231, 240, 251, 263, 412, 463, 464, 470, 476, 534, 535, 571, 582, 583, 592, 597]}, "(0, 0, ζ)": {"ζ = 0": [0, 0, 0, 19, 22, 22, 24, 43, 43, 62, 62, 62, 62, 62, 69, 70, 70, 72, 72, 74, 79, 85, 85, 88, 113, 119, 119, 129, 129, 132, 144, 153, 174, 174, 186, 186, 194, 194, 202, 282, 282, 298, 428, 428, 438, 509, 511, 511, 535, 544, 544, 593, 593, 594], "ζ = 1/4*": [6, 7, 17, 18, 20, 24, 25, 37, 46, 57, 60, 62, 64, 64, 66, 69, 71, 73, 73, 75, 79, 84, 86, 88, 114, 117, 120, 127, 131, 138, 140, 157, 169, 173, 175, 183, 191, 200, 210, 275, 289, 297, 425, 431, 437, 509, 510, 511, 537, 543, 543, 592, 593, 593], "ζ = 1/2": [11, 12, 12, 14, 25, 25, 35, 37, 37, 59, 60, 60, 64, 64, 64, 69, 72, 72, 75, 78, 78, 84, 87, 87, 115, 115, 121, 127, 135, 135, 153, 153, 163, 163, 174, 183, 197, 197, 217, 272, 294, 294, 425, 434, 434, 510, 510, 512, 540, 540, 542, 592, 593, 593]}}, "density_of_states": {"bin_width_cm-1": 40, "percent_of_modes": [9, 30, 10, 10, 7, 6, 5, 0, 0, 0, 3, 3, 4, 4, 7, 1]}, "mean_frequency_cm-1": 200, "mean_frequency_by_element_cm-1": {"Na": 155, "Hg": 88, "O": 403, "I": 66}, "debye_temperature_of_the_mean_frequency_K": 384, "widest_gap_cm-1": 114, "branch_groups": [{"branches": 42, "range_cm-1": [0, 298], "kinetic_energy_percent": {"Hg": 41, "I": 21, "Na": 21, "O": 16}}, {"branches": 12, "range_cm-1": [412, 629], "kinetic_energy_percent": {"O": 94}}], "zero_point_energy_meV_per_atom": 37.2, "vibrational_free_energy_meV_per_atom": {"50 K": 36, "100 K": 29, "200 K": 4, "298 K": -30, "600 K": -177, "1000 K": -430}, "vibrational_entropy_J_per_K_mol_atoms": {"50 K": 8.0, "100 K": 17.1, "200 K": 29.5, "298 K": 38.0, "600 K": 54.3, "1000 K": 66.8}, "isochoric_heat_capacity_J_per_K_mol_atoms": {"50 K": 10.6, "100 K": 15.7, "200 K": 20.1, "298 K": 22.2, "600 K": 24.1, "1000 K": 24.6}, "isochoric_specific_heat_at_298_K_J_per_g_K": 0.228, "mean_on_site_force_constant_N_per_m": {"Na": 35, "Hg": 206, "O": 179, "I": 36}, "rms_displacement_along_one_axis_at_298_K_Å": {"Na": 0.158, "Hg": 0.128, "O": 0.134, "I": 0.145}, "rms_displacement_along_one_axis_at_0_K_Å": {"Na": 0.074, "Hg": 0.039, "O": 0.063, "I": 0.048}, "rms_displacement_by_axis_at_298_K_Å": {"Na": {"c": 0.143, "perpendicular to c": 0.165}, "Hg": {"c": 0.149, "perpendicular to c": 0.116}, "O": {"c": 0.162, "perpendicular to c": 0.118}, "I": {"c": 0.158, "perpendicular to c": 0.138}}}, "structure": {"cell": {"a": 6.692, "c": 10.117}, "sites": [["Na", "3a", 0, 0, 0], ["Hg", "6f", 0.5, 0, 0.167], ["O", "6j", 0.1497, 0.2994, 0.5], ["I", "3d", 0.5, 0, 0.5]], "relaxed_in": "r²SCAN", "starting_structure": "a measured one from the Crystallography Open Database"}, "ground_state": {"method": "r²SCAN", "program": "dft", "energy_above_hull_meV_per_atom": 0, "magnetic_order": "none"}, "notes_on_the_results": {"notes": ["The zone's boundary is listed only where a wave doubles the cell. The softest mode there has 71% of its kinetic energy on Hg and 22% on I, and moves the atoms mostly perpendicular to c."]}, "run_times": {"this_property": ["r²SCAN single point (18 atoms, 144 k-points): 38 s on 4 vCPUs (AMD EPYC).", "r²SCAN single point, 48 runs: from 25 s (18 atoms, 144 k-points) to 93 s (36 atoms, 72 k-points) on 16 vCPUs (AMD EPYC), summing to 47 min.", "r²SCAN DFPT permittivity and Born charges with their ground state (18 atoms, 48 k-points, further k-points of its own for the field's response): 29 s on 16 vCPUs (AMD EPYC).", "phonopy, phonon spectrum and thermal properties from given force constants (18 atoms): 5 s on 4 vCPUs (Intel Xeon).", "phonopy, phonon density of states from given force constants (18 atoms): 2 s on 4 vCPUs (Intel Xeon).", "phonopy, phonon dispersion from given force constants (18 atoms): 2 s on 4 vCPUs (Intel Xeon).", "Together these used 13 vCPU-hours."]}}